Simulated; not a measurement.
{"material": "amorphous Hf₈₃Al₁₂Zr₅ oxide", "family": "amorphous high-κ oxides", "design": {"base": "Hf", "second": "Al", "second_percent": 12, "third": "Zr", "third_percent": 5, "fourth": null, "fourth_percent": 0, "nitrogen": 0}, "nominal_atomic_percent": {"Al": 4.08, "Hf": 28.23, "O": 65.99, "Zr": 1.7}, "method": "The learned potential PET-MAD-S 1.6 cooled 6 melts of about 100 atoms (starting temperature 4100 to 4500 K) at 90 to 280 K/ps, with its pressure corrected to DFT's, to 45% of their starting temperature, and then to 300 K in a few ps. r²SCAN+rVV10 then relaxed each glass's atoms and volume at 0 K. Springs kept the hot anions from pairing. So fast a quench leaves more disorder than a real glass has, and the composition may really crystallise or unmix. VASP then calculated the cells in r²SCAN+rVV10 at one k-point, without spin. A cell counts as relaxed if no force is over 0.15 eV/Å. A learned potential proposes how the ions follow a strain or a field, and directions in which it slides are pinned. That can leave one cell's modulus a fifth too high. The moduli are Voigt's averages, an upper bound. Neighbours are counted within 1.32 times the cation's usual distance to its three nearest anions, and their means are over the cations. The mean bond length averages each kind of bond's median. The formation energy is from the elements' crystals and molecules, whose runs had their own cutoff and k-meshes, with no correction. The electrons' responses are plain r²SCAN's. The spectrum is of independent electrons on a finer mesh, with the empty bands raised by HSE06's shift. Tauc's line is fitted where α is 30,000 to 200,000 per cm, and no gap is given where it ends well below the cells' lowest transitions. The index is at 633 nm, from ε∞ in a finite field, with that spectrum's dispersion.", "check_against_measurements": {"summary": "Against measurements on dense films and bulk glasses of oxides and oxynitrides, this method's mean error, and its root-mean-square error in a change, were: density 1% low and 5% (45 cases); Young's modulus 18% low and 21% (29 cases); index 1% high and 3% (34 cases); dielectric constant κ 3% low and 37% (76 cases); Tauc gap 13% low and 23% (31 cases, and 1 with no value). Over amorphous materials of all sorts, they were 1% high and 2% for 50 bond lengths, and 1% high and 13% for 53 coordination numbers. No formation energy or thermal conductivity was compared.", "properties": {"density": {"bar": "met", "least_change_taken_as_resolved": "12%"}, "Young's modulus": {"bar": "missed, with an error in a change of 21% (23% among films), against a bar of 11% and 64% for predicting no change", "least_change_taken_as_resolved": "26%"}, "refractive index": {"bar": "missed, with an error in a change of 4.1% among films, against a bar of 3.5% and 19% for predicting no change", "least_change_taken_as_resolved": "7%"}, "dielectric constant κ": {"bar": "missed, with an error in a change of 37% (45% among films), against a bar of 15% and 90% for predicting no change", "least_change_taken_as_resolved": "57%"}, "Tauc gap": {"bar": "missed, with an error in a change of 23%, against a bar of 9% and 39% for predicting no change", "least_change_taken_as_resolved": "26%"}, "mean bond length": {"bar": "missed, with an error in a change of 2.7% among films, against a bar of 2% and 22% for predicting no change", "least_change_taken_as_resolved": "4%"}, "mean coordination number": {"bar": "missed, with an error in a change of 13% (15% among films), against a bar of 10% and 69% for predicting no change", "least_change_taken_as_resolved": "17%"}}}, "density_g_per_cm3": {"mean": 8.817, "standard_error": 0.07, "cells": 6}, "youngs_modulus_gpa": {"mean": 156.665, "standard_error": 4.695, "cells": 6}, "refractive_index": {"mean": 2.076, "standard_error": 0.009, "cells": 4}, "static_dielectric_constant": {"mean": 19.889, "standard_error": 0.475, "cells": 4}, "tauc_gap_ev": {"mean": 5.549, "standard_error": 0.056, "cells": 4}, "mean_coordination": {"mean": 6.279, "standard_error": 0.073, "cells": 6}, "mean_bond_length_angstrom": {"mean": 2.082, "standard_error": 0.003, "cells": 6}, "formation_energy_ev_per_atom": {"mean": -3.674, "standard_error": 0.005, "cells": 6}, "reuss_lower_bound_on_youngs_modulus_gpa": 130.053, "neighbours": {"Al": {"O": {"number": 4.917, "median_distance_angstrom": 1.838}}, "Hf": {"O": {"number": 6.467, "median_distance_angstrom": 2.107}}, "O": {"Al": {"number": 0.298, "median_distance_angstrom": 1.838}, "Hf": {"number": 2.76, "median_distance_angstrom": 2.107}, "Zr": {"number": 0.177, "median_distance_angstrom": 2.112}}, "Zr": {"O": {"number": 6.364, "median_distance_angstrom": 2.112}}}, "spectrum": {"note": "Near and below the gap it includes the defect states that so fast a quench leaves.", "photon_energy_ev": [4.5, 5.0, 5.5, 6.0, 6.5, 7.0, 7.5, 8.0, 8.5], "epsilon_2": [0.0, 0.0, 0.023, 0.321, 1.241, 2.793, 4.337, 5.097, 5.312]}, "notes_on_the_results": {"remarks": ["1 of the 6 melts showed Bragg peaks at first, and ended amorphous only when cooled again, faster.", "HSE06's highest filled and lowest empty levels at Γ, which may be a defect's, lie 5.54, 5.52, 5.19, 5.54 eV apart in the cells. It puts the six levels on each side of the gap 1.12 eV further apart, on average, than r²SCAN does.", "Tauc's line is fitted to the cells' mean r²SCAN spectrum of independent electrons, raised by that much, where α is 30,000 to 200,000 cm⁻¹. α first reaches 10,000 cm⁻¹ at 5.75 eV and 100,000 cm⁻¹ at 6.35 eV.", "The cells' own indices are 2.053, 2.084, 2.071, 2.096, and those cells' mean density is 8.840 g/cm³."]}, "run_times": ["melt and quench on the learned potential PET-MAD-S 1.6 (with VASP's single points, to correct its pressure), 6 runs (100 atoms): 5,924 to 9,275 s each on 4 vCPUs (AMD EPYC).", "r²SCAN+rVV10 relaxation in VASP, 6 runs (100 atoms): 446 to 1,217 s each on 16 vCPUs (AMD EPYC).", "r²SCAN response to a field in VASP, 4 runs (100 atoms): 1,337 to 2,215 s each on 16 vCPUs (AMD EPYC).", "r²SCAN+rVV10 force constants in VASP, 4 runs (100 atoms): 475 to 715 s each on 16 vCPUs (AMD EPYC, Intel Xeon).", "r²SCAN+rVV10 elastic constants in VASP, 6 runs (100 atoms): 995 to 2,083 s each on 16 vCPUs (AMD EPYC).", "HSE06 levels in VASP, 4 runs (100 atoms): 259 to 442 s each on 16 vCPUs (AMD EPYC, Intel Xeon).", "r²SCAN optical spectrum in VASP, 4 runs (100 atoms): 622 to 875 s each on 16 vCPUs (AMD EPYC, Intel Xeon)."]}